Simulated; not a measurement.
{"formula": "Ca5B3N6", "space_group": "Im-3m", "property": "relaxed structure and formation energy", "method": {"name": "r²SCAN", "program": "dft", "known_error": "On compounds other than oxides and halides in our tests, it missed measured formation enthalpies by 0.06 eV per atom and volumes by 1.6% on average. Its competing phases and elements may have used any of our builds. Put on one zero, their energies agreed within 0.13 meV per atom in nine of ten, but about one magnetic run in fifty ended in another state."}, "notes": ["A learned potential took the relaxation's first steps, and DFT finished it. No distortion of lower symmetry was looked for, except any that an order of spins or orbitals brings, so the crystal may be unstable against one.", "The hull is built from a list of measured and predicted phases of these elements, in the same method. Most of those were relaxed by a learned potential and then loosely by DFT, which in a few left the potential's cell as it was.", "The states at the Fermi level are averaged over about 0.1 eV.", "A label such as Ca1 counts that element's sites, in the structure's order.", "The formation energy is relative to fcc Ca, α-rhombohedral B and N₂ molecules.", "Our list of phases has no other structure of this formula, so none was compared.", "The relaxed crystal is itself among the listed phases, one from the Materials Project."], "structure": {"cell": {"a": 7.343}, "sites": [["Ca", "2a", 0, 0, 0], ["Ca", "8c", 0.25, 0.25, 0.25], ["B", "6b", 0, 0.5, 0.5], ["N", "12e", 0.3174, 0, 0]], "relaxed_in": "r²SCAN", "before_relaxation": {"source": "a calculated one from the Materials Project", "space_group": "Im-3m", "cell": {"a": 7.395}, "sites": [["Ca", "2a", 0, 0, 0], ["Ca", "8c", 0.25, 0.25, 0.25], ["B", "6b", 0, 0.5, 0.5], ["N", "12e", 0.3176, 0, 0]]}}, "values": {"formation_energy_eV_per_atom": -1.271, "energy_above_hull_meV_per_atom": 41, "cohesive_energy_eV_per_atom": 5.39, "band_gap_eV": 0.0, "states_at_fermi_level_per_eV_per_atom": 0.38, "unenhanced_sommerfeld_coefficient_mJ_per_K2_per_mol_of_atoms": 0.89, "density_g_per_cm3": 2.66, "volume_Å3_per_atom": 14.14, "magnetic_order": "none", "dimensions_of_bonding": 3, "is_polar": false, "nearest_neighbours_Å": {"B–N": 1.34, "Ca–N": 2.33}, "neighbours": {"Ca1": "6 N at 2.33 Å [CaN₆ octahedron]", "Ca2": "6 N at 2.64 Å [CaN₆ octahedron, angles 77 to 103°]", "B": "2 N at 1.34 Å (180° apart)", "N": "1 B at 1.34 Å and 5 Ca (1 at 2.33 and 4 at 2.64 Å)"}, "shortest_distances_of_other_pairs_Å": {"Ca–Ca": 3.18}, "lowest_mixture_of_other_formulas": [{"formula": "Ca3B2N4", "space_group": "Cmce", "share_of_atoms": 0.964, "formation_energy_eV_per_atom": -1.361, "structure_is_from": "the Materials Project"}, {"formula": "Ca", "share_of_atoms": 0.036}], "energy_above_that_mixture_meV_per_atom": 41}, "notes_on_the_results": {"notes": ["Through its 6 N, Ca1 shares faces with 8 Ca. Through its 6 N, Ca2 shares faces with 2 Ca, edges with 6 Ca, and corners with 6 Ca (Ca–N–Ca 158°). That count leaves out B.", "No moments survive from a start with parallel spins."]}, "run_times": {"relaxation_and_ground_state": ["The learned potential PET-MAD, first guess at the structure, which DFT may not use (14 atoms): 13 s on 4 vCPUs (AMD EPYC).", "r²SCAN single point, 4 runs (14 atoms): from 6 s (6×6×6 k-mesh, light settings) to 11 s (8×8×8 k-mesh) on 4 vCPUs (AMD EPYC), summing to 34 s.", "r²SCAN relaxation (14 atoms, 6×6×6 k-mesh, 5 steps): 12 s on 4 vCPUs (AMD EPYC).", "r²SCAN single point with band energies (14 atoms, 6×6×6 k-mesh, bands at 68 k-points): 18 s on 4 vCPUs (AMD EPYC).", "Together these used 5.1 vCPU-minutes."]}}